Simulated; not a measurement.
{"material": "Fd-3m C(100) on Fm-3m Rh(100)", "what": "A dielectric film's permittivity, and the inverse capacitance of its ideal interface, calculated in r²SCAN+rVV10", "check_against_measurements": "The interface capacitance from this method failed its check against measurements, so it is only an ideal, abrupt interface's and shouldn't be taken for a real device's. On six measured capacitors it did worse than guessing, being about 60 m²/F too low for two of amorphous Al₂O₃, for which sapphire stood in, and from 7 too low to 9 too high for the others. The permittivities were far better than guessing, but also missed the bars that were set beforehand: the static one through a few crystals with soft modes, and the electronic one narrowly.", "cell": {"method": "Both lattices are from r²SCAN+rVV10 in VASP, and the electrode is strained to fit the film. This is the pair's smallest fit, whose faces needn't be those that would grow. The learned potential PET-MAD, with D3's dispersion, relaxed 32 placings and chose the endings and how the two lie. r²SCAN+rVV10 in our DFT code then relaxed the stack to 0.01 eV/Å, within any symmetry that it nearly had, and with the electrode's last 3 Å held where that potential left it. The DFT runs have no spin. It wasn't searched for unstable modes, and nothing tests whether the two would react.", "film": {"bulk_lattice_lengths_A": [3.559, 3.559, 3.559], "atoms": 130, "thickness_between_outer_atoms_A": 21.5, "plane_at_the_interface_before_relaxing": "5 C"}, "electrode": {"bulk_lattice_lengths_A": [3.795, 3.795, 3.795], "atoms": 24, "thickness_between_outer_atoms_A": 9.2, "plane_at_the_interface_before_relaxing": "4 Rh", "strain_in_the_plane": "+4.9% and +4.9%"}, "shortest_distance_across": "2.00 Å, from the electrode's Rh to the film's C"}, "warnings": ["Hydrogen closes the film's outer face."], "definitions": "The permittivity is along the film's normal. For a film of thickness t, 1/C per area is t/(ε ε₀) plus this one interface's inverse capacitance, and a capacitor's other interface adds its own. t counts from where the film would begin if all its atoms had the density of its middle, and each Å by which that plane is moved into the film adds 11.29/ε m²/F. A negative value only means that the film acts thinner than t. The added oxide thickness is the same quantity in Å of SiO₂. The electrode's imperfect screening is included. A small part of that, the Fermi level's rise within its bands, was worked out from its levels outside the program. Here t counts from 1.04 Å above the electrode's highest atom. Our DFT code's own output counts t from the input's dielectric_boundary, midway between the two sides, and lacks that small part, so it prints another value.", "with_relaxed_ions": {"method": "r²SCAN+rVV10, on 5×5 k-points with 0.15 eV of Gaussian smearing. A charged sheet over the film draws in 3×10¹² electrons per cm², and the values come from a straight line through the potential's change in the film. The ions relax in its field, at 0 K, with the film free along its normal and in shear but clamped in its plane. Constant forces cancel those that the first relaxation left.", "program": "Our DFT code (PAW, 500 eV)", "known_error": "The permittivity was a median of 4% from measurements at room temperature, on 39 crystals, but four of the five measured above 30 came out 18 to 110% too high. The inverse capacitance failed its check, and in trials on about 40 stacks a thicker film, a tighter relaxation or an electrode's finer k-mesh moved it by up to 0.8 m²/F, but for one that then fell into another structure.", "warnings": ["Some of these results are doubtful; see the notes after them."], "errors_from_the_lines_bend_and_any_leak_alone": {"permittivity": 0.09, "inverse_capacitance_m2_per_F": 0.4}, "static_permittivity": 5.88, "inverse_interface_capacitance_m2_per_F": -3.2, "added_oxide_thickness_A": -1.1, "notes_on_the_results": {"warnings": ["The gate stack's results may be inaccurate because the permittivity varies by 1.6% near the middle of the film. Use a thicker film of one material."]}}, "with_frozen_ions": {"method": "r²SCAN+rVV10, on 5×5 k-points with 0.15 eV of Gaussian smearing. A charged sheet over the film draws in 3×10¹² electrons per cm², and the values come from a straight line through the potential's change in the film. The ions are frozen.", "program": "Our DFT code (PAW, 500 eV)", "known_error": "The permittivity was 5% too high on average, against 36 measured crystals. This inverse capacitance wasn't compared with measurements. A k-mesh twice as fine moved it by up to 0.3 m²/F on ten electrodes. VASP repeated it within 0.5 on five of the six stacks that had a value in both codes.", "warnings": ["Some of these results are doubtful; see the notes after them."], "errors_from_the_lines_bend_and_any_leak_alone": {"permittivity": 0.1, "inverse_capacitance_m2_per_F": 0.4}, "electronic_permittivity": 5.88, "inverse_interface_capacitance_m2_per_F": -2.9, "added_oxide_thickness_A": -1.0, "notes_on_the_results": {"warnings": ["The gate stack's results may be inaccurate because the permittivity varies by 1.6% near the middle of the film. Use a thicker film of one material."]}}, "bulk_crystal": {"method": "The dielectric response of the film's bulk crystal in r²SCAN+rVV10, along the film's normal, at 0 K and in a fixed cell", "program": "our DFT code", "known_error": "Against measurements, the electronic value was 5% too high on average (41 crystals). The static one was a median of 5% off (43), but up to 60% too high where a mode is soft, and over three times too high in rutile.", "pressure_at_this_lattice_GPa": -0.5, "static_permittivity": 5.79, "electronic_permittivity": 5.79}, "structure": {"about": "As relaxed above. The first 130 atoms are the film's.", "cell_in_the_plane_A": [[2.516, 5.033], [-5.033, 2.516]], "symbols": "C C C C C C C C C C C C C C C C C C C C C C C C H H C C C C C C C C C C C C C C C C C C C C C C C C H H C C C C C C C C C C C C C C C C C C C C C C C C H H C C C C C C C C C C C C C C C C C C C C C C C C H H C C C C C C C C C C C C C C C C C C C C C C C C H H Rh Rh Rh Rh Rh Rh Rh Rh Rh Rh Rh Rh Rh Rh Rh Rh Rh Rh Rh Rh Rh Rh Rh Rh", "positions_A": "-2.66 3.77 37.08; -2.51 2.51 36.24; -1.25 2.51 35.34; -1.26 3.77 34.45; -2.52 3.77 33.56; -2.52 2.51 32.67; -1.26 2.51 31.78; -1.26 3.77 30.89; -2.52 3.77 30.00; -2.52 2.51 29.11; -1.26 2.51 28.22; -1.26 3.77 27.33; -2.52 3.77 26.45; -2.52 2.51 25.56; -1.26 2.51 24.67; -1.26 3.77 23.78; -2.52 3.77 22.89; -2.52 2.51 22.00; -1.26 2.52 21.11; -1.26 3.77 20.22; -2.52 3.77 19.31; -2.50 2.52 18.42; -1.21 2.50 17.55; -0.85 3.77 16.74; -3.65 3.77 37.35; -2.28 3.77 38.11; -2.66 6.29 37.08; -2.51 5.03 36.24; -1.25 5.03 35.34; -1.26 6.29 34.45; -2.52 6.29 33.56; -2.52 5.03 32.67; -1.26 5.03 31.78; -1.26 6.29 30.89; -2.52 6.29 30.00; -2.52 5.03 29.11; -1.26 5.03 28.22; -1.26 6.29 27.33; -2.52 6.29 26.45; -2.52 5.03 25.56; -1.26 5.03 24.67; -1.26 6.29 23.78; -2.52 6.29 22.89; -2.52 5.03 22.00; -1.26 5.03 21.11; -1.26 6.30 20.22; -2.51 6.29 19.31; -2.52 5.03 18.41; -1.23 5.05 17.54; -1.33 6.29 16.66; 1.38 3.77 37.35; -2.28 6.29 38.11; -0.14 1.26 37.08; -5.02 2.51 36.24; -3.77 2.51 35.34; -3.77 3.77 34.45; 0.00 1.26 33.56; 0.00 0.00 32.67; -3.77 2.51 31.78; -3.77 3.77 30.89; 0.00 1.26 30.00; 0.00 0.00 29.11; -3.77 2.51 28.22; -3.77 3.77 27.33; 0.00 1.26 26.45; 0.00 0.00 25.56; -3.77 2.51 24.67; -3.77 3.77 23.78; 0.00 1.26 22.89; 0.00 0.00 22.00; -3.77 2.51 21.11; -3.77 3.76 20.22; 0.00 1.23 19.34; 2.51 5.02 18.42; -3.77 2.51 17.50; -3.71 3.78 16.66; -1.13 1.26 37.35; 0.24 1.26 38.11; -0.14 3.77 37.08; 0.01 2.51 36.24; -3.77 5.03 35.34; 1.26 3.77 34.45; 0.00 3.77 33.56; 0.00 2.51 32.67; -3.77 5.03 31.78; 1.26 3.77 30.89; 0.00 3.77 30.00; 0.00 2.51 29.11; 1.26 2.51 28.22; 1.26 3.77 27.33; 0.00 3.77 26.45; 0.00 2.51 25.56; 1.26 2.51 24.67; 1.26 3.77 23.78; 0.00 3.77 22.89; 0.00 2.52 22.00; 1.26 2.51 21.11; 1.26 3.77 20.22; 0.00 3.77 19.34; 0.01 2.46 18.48; 1.23 2.50 17.54; 0.85 3.77 16.74; -1.13 3.77 37.35; 0.24 3.77 38.11; -0.14 6.29 37.08; 0.01 5.03 36.24; 1.26 5.03 35.34; -1.26 1.26 34.45; -2.52 1.26 33.56; 0.00 5.03 32.67; 1.26 5.03 31.78; -1.26 1.26 30.89; 0.00 6.29 30.00; 0.00 5.03 29.11; 1.26 5.03 28.22; -1.26 1.26 27.33; 0.00 6.29 26.45; 0.00 5.03 25.56; 1.26 5.03 24.67; -1.26 1.26 23.78; 0.00 6.29 22.89; 0.00 5.03 22.00; 1.26 5.03 21.11; -1.26 1.26 20.23; -2.51 1.28 19.34; -0.01 5.08 18.48; 1.21 5.04 17.55; -1.26 1.26 16.68; -1.13 6.29 37.35; -2.28 1.26 38.11; -1.26 1.26 6.00; -0.63 5.67 7.68; -1.26 1.26 9.52; -0.67 5.63 11.34; -1.26 1.26 12.93; -0.05 6.00 15.14; 0.00 3.78 6.00; -1.89 3.15 7.68; 0.00 3.78 9.51; -1.90 3.18 11.34; 0.00 3.78 13.23; -2.22 3.63 15.18; -3.77 2.52 6.00; 1.89 4.41 7.68; -3.78 2.52 9.52; 1.89 4.38 11.34; -3.78 2.52 13.15; -2.82 6.43 15.18; -2.52 5.04 6.00; 0.63 1.89 7.68; -2.52 5.04 9.50; 0.67 1.93 11.34; -2.52 5.04 13.10; 0.05 1.55 15.14"}, "run_times": ["structure search with the learned potential PET-MAD and D3 (154 atoms): 448 s on 16 vCPUs (Intel Xeon).", "r²SCAN+rVV10 relaxation of the stack in our DFT code (154 atoms): 343 s on 32 vCPUs (AMD EPYC).", "r²SCAN+rVV10 gating of the stack with frozen ions in our DFT code (154 atoms): 627 s on 16 vCPUs (AMD EPYC).", "r²SCAN+rVV10 gating of the stack with relaxed ions in our DFT code (154 atoms): 1,073 s on 32 vCPUs (AMD EPYC).", "r²SCAN+rVV10 dielectric response of the bulk crystal in our DFT code (2 atoms): 11 s on 16 vCPUs (AMD EPYC)."]}